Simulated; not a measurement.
{"formula": "TlHPO3", "space_group": "P2_1/c", "property": "dielectric response", "method": {"name": "r²SCAN perturbation theory, at 0 K", "program": "dft"}, "notes": ["Any group that turns in the real crystal, and would add to the static permittivity, is held here in one orientation.", "The indices and the reflectance, at normal incidence, hold well below the gap and above the vibrations, and the polarisability is by Clausius and Mossotti's relation. A single permittivity is a mean over directions, and the single index and the reflectance follow from the mean electronic permittivity. The principal indices are listed lowest first, and the birefringence is their spread.", "Tensors have x along a and y in the plane of a and b, and a Born tensor is that of the atom at its site's listed position, with a row for each direction of the field. An element's sites are numbered in the structure's order.", "The listed frequencies are harmonic, at Γ and transverse, with each degenerate set given once. Stability away from Γ wasn't calculated.", "The values leave out spin–orbit coupling.", "The remaining notes are on the crystal's structure and ground state.", "The gap in r²SCAN is typically 20 to 30% too narrow, by our tests.", "With spin–orbit coupling a gap in r²SCAN is usually too narrow, so it needn't be nearer the real one than the gap without."], "caution": "Some of these results are doubtful; see the notes after them.", "values": {"static_permittivity": 14.3, "electronic_permittivity": 3.19, "ionic_permittivity": 11.1, "refractive_index": 1.79, "principal_refractive_indices": [1.777, 1.786, 1.8], "birefringence": 0.023, "reflectance_below_the_gap": 0.08, "electronic_polarisability_Å3_per_formula_unit": 9.25, "static_permittivity_tensor": [[9.34, 0, -1.11], [0, 16.4, 0], [-1.11, 0, 17.2]], "electronic_permittivity_tensor": [[3.24, 0, -0.01], [0, 3.19, 0], [-0.01, 0, 3.16]], "born_charges_e": [{"site": "Tl", "mean": 1.75, "tensor": [[1.84, 0.16, 0.04], [0.09, 1.78, -0.43], [0.02, -0.45, 1.64]]}, {"site": "H", "mean": 0.92, "tensor": [[0.61, 0.43, -0.2], [0.74, 1.53, -0.6], [-0.42, -0.76, 0.62]]}, {"site": "P", "mean": 2.77, "tensor": [[3.26, 0.36, 0.12], [0.17, 2.81, -0.31], [0.4, -0.04, 2.23]]}, {"site": "O1", "mean": -1.83, "tensor": [[-2.51, -0.02, 0.35], [0.08, -1.66, -0.08], [0.22, -0.06, -1.3]]}, {"site": "O2", "mean": -1.69, "tensor": [[-1.39, 0.16, -0.28], [0.01, -2.0, 0.79], [-0.23, 0.77, -1.68]]}, {"site": "O3", "mean": -1.93, "tensor": [[-1.81, 0.48, -0.03], [0.38, -2.46, 0.46], [0.01, 0.64, -1.51]]}], "infrared_active_frequencies_cm-1": [33, 39, 47, 56, 62, 81, 92, 103, 139, 153, 155, 162, 179, 209, 308, 413, 416, 453, 460, 476, 512, 850, 872, 930, 933, 989, 1053, 1133, 1137, 1297, 1299, 2642, 2709], "permittivity_that_each_adds": [0.51, 0.06, 3.67, 0.56, 2.87, 0.06, 1.65, 0.01, 0.33, 0.06, 0.01, 0.03, 0.05, 0.03, 0.23, 0.05, 0.13, 0.02, 0.01, 0.19, 0.07, 0.06, 0.0, 0.01, 0.0, 0.13, 0.04, 0.07, 0.03, 0.03, 0.0, 0.08, 0.04], "other_optical_frequencies_cm-1": [26, 39, 41, 42, 44, 62, 71, 103, 110, 127, 156, 190, 251, 260, 284, 292, 296, 390, 442, 450, 480, 506, 635, 638, 910, 917, 946, 957, 1030, 1071, 1123, 1133, 1295, 1302, 2645, 2765], "highest_polar_longitudinal_frequency_cm-1": 2760}, "structure": {"cell": {"a": 5.602, "b": 8.443, "c": 7.788, "beta": 95.3}, "sites": [["Tl", "4e", 0.0299, 0.2428, 0.0932], ["H", "4e", 0.4506, 0.6466, 0.693], ["P", "4e", 0.4789, 0.5508, 0.127], ["O", "4e", 0.2184, 0.5407, 0.1604], ["O", "4e", 0.3578, 0.5553, 0.741], ["O", "4e", 0.4075, 0.2146, 0.3706]], "relaxed_in": "r²SCAN", "starting_structure": "a calculated one from the Materials Project"}, "ground_state": {"method": "r²SCAN", "program": "dft", "energy_above_hull_meV_per_atom": 39, "magnetic_order": "none"}, "notes_on_the_results": {"notes": ["Of the 11.1 that the ions add to the mean permittivity, 3.67 comes from the vibration at 47 cm⁻¹ (kinetic energy 43% O, 28% Tl and 28% P), 2.87 from that at 62 cm⁻¹ (42% Tl, 37% O and 20% P) and 1.65 from that at 92 cm⁻¹ (48% O, 27% Tl and 24% P). The lowest vibration that adds 0.1 or more is at 33 cm⁻¹ (99% Tl), and adds 0.51. The polar vibrations' mean frequency, weighted by what each adds and taken over inverse squares, is 58 cm⁻¹.", "The lowest optical vibration's kinetic energy is 99% Tl, and the highest one's 93% H.", "A proton lies in a short hydrogen bond, which harmonic vibrations describe poorly.", "The structure's symmetry forbids piezoelectricity."], "on_the_method": {"known_error": "In our tests against measurements, in r²SCAN, electronic permittivities of main-group and closed-shell compounds were typically 4% too high (65 crystals), and static ones under 20 were 4% off (85, mostly measured at room temperature), but no tested crystal was molecular or hydrogen-bonded."}}, "run_times": {"this_property": ["r²SCAN DFPT Γ-point phonons, permittivity and Born charges with their ground state (24 atoms, 24 k-points, further k-points of its own for the field's response): 57 s on 16 vCPUs (AMD EPYC)."]}}